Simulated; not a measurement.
{"formula": "Sr4AsSe2", "space_group": "Cmcm", "property": "Bader charges", "method": {"name": "r²SCAN+rVV10, with Bader's analysis of the density", "program": "our DFT code", "known_error": "In our tests on over 100 crystals, our DFT code's and VASP's mean charges of an element differed by 0.01 e in the median, and by about 0.3 e at most, in perchlorates, where our DFT code's match a calculation with all the electrons."}, "notes": ["Sites are numbered by element in the order of the structure's list, and are given only where an element's atoms differ by 0.05 e or more.", "A Bader charge is not an oxidation state: in a salt it's usually smaller, and in an alloy it also counts how the atoms share the space.", "Our own script averages the atoms' charges, and gives any maximum of the density on a bond between two like atoms of a non-metal or metalloid to those atoms.", "The remaining notes are on the crystal's structure and ground state.", "r²SCAN+rVV10 can choose the wrong magnetic order, or give one to a crystal that really has none."], "structure": {"cell": {"a": 4.392, "b": 14.277, "c": 14.703}, "sites": [["Sr", "4a", 0, 0, 0], ["Sr", "4c", 0, 0.4556, 0.25], ["Sr", "8f", 0, 0.2753, 0.6292], ["As", "4c", 0, 0.1135, 0.25], ["Se", "8f", 0, 0.3651, 0.0583]], "relaxed_in": "r²SCAN+rVV10", "starting_structure": "a calculated one from the Alexandria database"}, "values": {"mean_charges_e": {"Sr": 1.37, "As": -2.09, "Se": -1.56}, "charges_of_unlike_sites_e": {"Sr1": null, "Sr2": null, "Sr3": null}, "mean_basin_volumes_Å3": {"Sr": 22.3, "As": 51.7, "Se": 41.6}, "electrons_outside_the_atoms_per_formula_unit": null}, "ground_state": {"method": "r²SCAN+rVV10", "program": "our DFT code", "energy_above_hull_meV_per_atom": 83, "magnetic_order": "antiferromagnetic"}, "notes_on_the_results": {"notes": ["The density has maxima away from the nuclei, whose electrons belong to no atom.", "Some maxima of the density away from the nuclei are so faint that a small change of the density could remove them, so we give no value for the electrons outside the atoms or the charges of Sr's sites. Summed over a formula unit's atoms, the charges equal the number of those electrons, so the mean charges share that doubt.", "The basins leave out 3% of the cell, where the density is under 0.001 electrons per bohr³ or belongs to no atom.", "The remaining notes are on the crystal's structure and ground state.", "Each spin is spread over several atoms or lies between them. The spin density's absolute value adds up to 0.89 μB per formula unit, and the moments within atomic spheres, without their signs, to 0.17. The state that counts as parallel spins has a net moment of 0.99 μB per formula unit."]}, "run_times": {"this_property": ["Our DFT code, r²SCAN+rVV10 single point with Bader charges (28 atoms, 96 k-points, spin-polarised): 2.8 min on 16 vCPUs (Intel Xeon)."]}}